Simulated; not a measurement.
{"formula": "Ti4Cr2Ge3C3", "space_group": "C2/c", "property": "Bader charges", "method": {"name": "r²SCAN, with Bader's analysis of the density", "program": "our DFT code", "known_error": "In our tests on over 100 crystals, our DFT code's and VASP's mean charges of an element differed by 0.01 e in the median, and by about 0.3 e at most, in perchlorates, where our DFT code's match a calculation with all the electrons."}, "notes": ["A Bader charge is not an oxidation state: in a salt it's usually smaller, and in an alloy it also counts how the atoms share the space.", "Our own script averages the atoms' charges, and gives any maximum of the density on a bond between two like atoms of a non-metal or metalloid to those atoms.", "Electrons between the atoms, as in an electride, count as an atom's unless the density has a maximum there.", "The remaining notes are on the crystal's structure and ground state.", "r²SCAN puts the magnetic metals Cr, Fe and Co too low in energy beside many of their compounds, so one that has been made can seem unstable, most of all where that element is among its competing phases.", "r²SCAN can give a metal moments that are too large, or that the real one lacks, and can choose the wrong order."], "values": {"mean_charges_e": {"Ti": 1.54, "Cr": 1.03, "Ge": -0.89, "C": -1.86}, "mean_basin_volumes_Å3": {"Ti": 9.1, "Cr": 9.8, "Ge": 20.0, "C": 12.0}}, "structure": {"cell": {"a": 9.184, "b": 5.302, "c": 12.854, "beta": 103.81}, "sites": [["Ti", "8f", 0.1141, 0.0827, 0.0919], ["Ti", "8f", 0.219, 0.0834, 0.4082], ["Cr", "8f", 0.0551, 0.4165, 0.9147], ["Ge", "4e", 0, 0.8931, 0.25], ["Ge", "8f", 0.1546, 0.4287, 0.2499], ["C", "4c", 0.25, 0.25, 0], ["C", "8f", 0.083, 0.2508, 0.5]], "relaxed_in": "r²SCAN", "starting_structure": "a calculated one from the Open Quantum Materials Database"}, "ground_state": {"method": "r²SCAN", "program": "our DFT code", "energy_above_hull_meV_per_atom": 52, "magnetic_order": "antiferromagnetic"}, "run_times": {"this_property": ["Our DFT code, r²SCAN single point with Bader charges (24 atoms, 300 k-points, spin-polarised): 7.4 min on 16 vCPUs (Intel Xeon)."]}}